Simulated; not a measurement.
{"formula": "Tl2OsCl2F4", "space_group": "C2/m", "property": "magnetic ground state among collinear orders", "method": {"name": "r²SCAN", "program": "dft", "known_error": "On insulators without a U in our tests, it told rightly whether a magnet has a net moment or is an antiferromagnet in 124 of 135, missed measured ordered moments by 0.4 μB on average, and gave an order to 9 of 22 that really have none. Its competing phases and elements may have used any of our builds. Put on one zero, their energies agreed within 0.13 meV per atom in nine of ten, but about one magnetic run in fifty ended in another state."}, "notes": ["The moments are spins alone, and a site's is that within a sphere whose radius is about 0.4 of its atom's shortest bond. That holds only a third to three quarters of a 4d or 5d ion's spin.", "A label such as F2 counts that element's sites, in the structure's order.", "The values with spin–orbit coupling rest on a further run, with no atom moved and the spins started along c. All the others leave it out.", "With spin–orbit coupling a gap in r²SCAN is usually too narrow, so it needn't be nearer the real one than the gap without.", "The magnetic orders were compared without spin–orbit coupling, which is strong on Os, and can change which is lowest."], "caution": "Some of these results are doubtful; see the notes after them.", "values": {"magnetic_order": "antiferromagnetic", "kind_of_order_is_decided_in_this_method": true, "net_moment_μB_per_formula_unit": 0.0, "site_moments_μB": {"Os": [0.96, -0.96], "F2": [0.03, -0.03], "F1": [0.11, -0.11]}, "with_spin_orbit": {"sizes_of_spin_moments_μB": {"Os": 0.91}}, "without_it_on_the_same_k_points": {"sizes_of_spin_moments_μB": {"Os": 0.96}}, "list_of_orders": [{"order": "spins opposed in half of the Os–Os pairs at 6.41 Å, half at 6.67 Å and all at 6.71 Å", "energy_meV_per_magnetic_atom": -3.3}, {"order": "the ground state's order (spins opposed in 3/4 of the Os–Os pairs at 6.41 Å, 1/4 at 6.67 Å and all at 6.71 Å)", "energy_meV_per_magnetic_atom": -3.2}, {"order": "spins opposed in all of the Os–Os pairs at 6.41 Å, none at 6.67 Å and all at 6.71 Å", "energy_meV_per_magnetic_atom": -3.2}, {"order": "spins opposed in none of the Os–Os pairs at 6.41 Å, all at 6.67 Å and all at 6.71 Å", "energy_meV_per_magnetic_atom": -3.0}, {"order": "parallel spins", "energy_meV_per_magnetic_atom": 0}]}, "structure": {"cell": {"a": 9.15, "b": 8.967, "c": 6.714, "beta": 132.69}, "sites": [["Tl", "4g", 0, 0.255, 0], ["Os", "2c", 0, 0, 0.5], ["Cl", "4h", 0, 0.2616, 0.5], ["F", "4i", 0.1172, 0, 0.3492], ["F", "4i", 0.2684, 0, 0.8694]], "relaxed_in": "r²SCAN", "starting_structure": "a calculated one from the Alexandria database"}, "ground_state": {"method": "r²SCAN", "program": "dft", "energy_above_hull_meV_per_atom": 21}, "notes_on_the_results": {"notes": ["By their coarse meshes of k-points, the list's energies can be several meV off.", "The crystal's relaxation began in space group I4/mmm with 9 atoms in the primitive cell, and didn't keep that symmetry.", "Spins are opposed in 3/4 of the Os–Os pairs at 6.41 Å and in 1/4 at 6.67 Å. With its spins parallel, the net moment is 2.00 μB per formula unit, which counts the spin outside the spheres too.", "This is the lowest state found from 18 collinear starts. The list's distances and energies, per Os, are from rougher runs with fewer k-points, on one structure close to the final one. With the two compared states relaxed and with the full k-points, this state lies 3.1 meV per Os below parallel spins. The order that is lowest in the list has no final run to set against this one, so the pattern of the opposed spins is in doubt. The list leaves out further states, from −0.4 up.", "Parallel spins gain 211 meV per Os on leaving the crystal's symmetry, under which the electrons share a degenerate level's orbitals equally. That comes from filling some of those orbitals rather than others, together with the distortion, and mostly from the filling if the atoms hardly move. The comparison of the orders allows for it.", "The ground state's band edges weren't searched for again with spin–orbit coupling, so its gap with that may be too wide.", "Without a U, the gap in r²SCAN of a compound with moments on an open d shell can be several times too narrow."]}}